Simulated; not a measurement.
{"formula": "Cr3CoB3", "space_group": "Cmcm", "property": "orbital make-up of the electronic states", "method": {"name": "r²SCAN, with Löwdin's projections of the states", "program": "our DFT code", "known_error": "In our tests on 61 crystals, our DFT code and VASP agreed within 0.05 eV on a centre and 1 point on a share nine times in ten, but another choice of orbitals often changes a share by 10 to 60% of itself, and typically moves a centre by 0.1 eV, or by 0.3 for an early metal's d and 0.7 for a metal's p."}, "notes": ["Our DFT code projects the states on free atoms' orbitals, made orthogonal by Löwdin's method, and our own script averages over energy, so counts and shares are approximate.", "A shell's centre is the mean energy of the middle 80% of its filled states, over all its element's atoms, and its marks are the means around their 10% and 90% points. Its count includes its share of the bonds, so a formally empty shell has one too.", "Energies are from the Fermi level, and states are counted down to −12 eV, or −17 for Cr 3d and B 2p. A shell may have gaps between its marks, so its centre is a mean and needn't be a level. Weight in a distant band can pull a mark far out, and the centre too.", "Densities of states are of both spins, and are converged to about 5%, except beside narrow peaks and in dips. Those at the Fermi level are averaged over about 0.1 eV, so beside a steep edge they take in its tail.", "The rest of the states lies in shells that aren't named, such as most elements' outer s, or in no orbital, as between the atoms. Most metals' empty p shells aren't projected on, so their neighbours' counts and shares take in part of that weight.", "The remaining notes are on the crystal's structure and ground state.", "r²SCAN puts the magnetic metals Cr, Fe and Co too low in energy beside many of their compounds, so one that has been made can seem unstable, most of all where that element is among its competing phases.", "r²SCAN can give a metal moments that are too large, or that the real one lacks, and can choose the wrong order."], "values": {"filled_shells": {"Cr 3d": {"electrons_per_atom": 5.1, "centre_eV": -2.68, "lower_mark_eV": -6.1, "upper_mark_eV": -0.5}, "Co 3d": {"electrons_per_atom": 7.8, "centre_eV": -2.43, "lower_mark_eV": -5.0, "upper_mark_eV": -0.5}, "B 2p": {"electrons_per_atom": 2.6, "centre_eV": -4.97, "lower_mark_eV": -8.9, "upper_mark_eV": -2.3}}, "states_at_the_fermi_level_per_eV_per_atom": 0.5, "mean_states_per_eV_per_atom_in_ranges_from_the_fermi_level": {"−1.5 to 0 eV": 0.69, "−0.3 to 0 eV": 0.67, "0 to 0.3 eV": 0.39, "0 to 1.5 eV": 0.8}, "shares_at_the_fermi_level_percent": {"Cr 3d": 68, "Co 3d": 22, "B 2p": 7, "the rest": 3}, "states_at_the_fermi_level_per_eV_per_atom_of_its_element": {"Cr 3d": 0.8, "Co 3d": 0.77, "B 2p": 0.079}}, "structure": {"cell": {"a": 2.973, "b": 7.964, "c": 10.256}, "sites": [["Cr", "4c", 0, 0.0027, 0.25], ["Cr", "8f", 0, 0.2912, 0.1105], ["Co", "4a", 0, 0, 0], ["B", "4c", 0, 0.7144, 0.25], ["B", "8f", 0, 0.4089, 0.6065]], "relaxed_in": "r²SCAN", "starting_structure": "a guess, made by putting other elements into another crystal's structure, and relaxing or resizing it with learned potentials"}, "ground_state": {"method": "r²SCAN", "program": "our DFT code", "energy_above_hull_meV_per_atom": 53, "magnetic_order": "antiferromagnetic"}, "notes_on_the_results": {"notes": ["Within 1.5 eV of the Fermi level the density of states, per eV and atom and averaged over about 0.1 eV, is highest (1.06) at +0.75 eV. Within 1.5 eV of the Fermi level it is lowest (0.39) at +0.20 eV."]}, "run_times": {"this_property": ["Our DFT code, r²SCAN single point with density of states (14 atoms, 676 k-points, 3,703-point k-mesh for the density of states, spin-polarised): 3.5 min on 16 vCPUs (AMD EPYC)."]}}